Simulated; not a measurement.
{"formula": "NaCe4N5", "space_group": "C2/m", "property": "plasma frequency and Fermi velocity", "method": {"name": "r²SCAN", "program": "The DFT code and BoltzTraP2 26.3.1", "known_error": "In our tests on 28 metals, its plasma frequencies missed the measured ones by 13% in the median and were mostly too high, most of all in the magnets Fe and FeSn, at 1.7 and 2.6 times the measured."}, "notes": ["BoltzTraP2 interpolated the bands from 1009 irreducible k-points. The sums over the Fermi surface are at 300 K, without spin–orbit coupling. The plasma frequency is Drude's, unscreened. All electrons are taken to have one mean free path λ, which isn't calculated. Correlations that make electrons heavier are left out.", "These are the figures of the magnetic order that is given, and can change much with that order.", "Where Ce's 4f states lie at the Fermi level, their correlation can make the real velocity and plasma frequency far lower.", "The remaining notes are on the crystal's structure and ground state.", "r²SCAN leaves the 4f electron of trivalent Ce at the Fermi level, which can make an insulator a metal. A partly filled 4f shell has several states in r²SCAN, and a calculation can end in one that is up to 0.1 eV per atom above the lowest.", "r²SCAN can give a metal moments that are too large, or that the real one lacks, and can choose the wrong order."], "caution": "The crystal's structure or ground state is in some doubt; see the notes after the results.", "values": {"plasma_frequency_eV": 1.07, "rms_fermi_velocity_1e5_m_per_s": 0.87, "resistivity_times_mean_free_path_1e-16_ohm_m2": 44.5, "lowest_plasma_frequency_eV": 0.43, "highest_plasma_frequency_eV": 1.32, "resistivity_times_mean_free_path_along_best_axis_1e-16_ohm_m2": 29.2, "resistivity_times_mean_free_path_along_worst_axis_1e-16_ohm_m2": 209, "spin_polarisation_of_current_percent": 21}, "structure": {"cell": {"a": 11.921, "b": 3.612, "c": 8.802, "beta": 121.57}, "sites": [["Na", "2a", 0, 0, 0], ["Ce", "4i", 0.2118, 0, 0.805], ["Ce", "4i", 0.4061, 0, 0.6116], ["N", "2c", 0, 0, 0.5], ["N", "4i", 0.2075, 0, 0.3188], ["N", "4i", 0.3765, 0, 0.1174]], "relaxed_in": "r²SCAN", "starting_structure": "a calculated one from the Alexandria database"}, "ground_state": {"method": "r²SCAN", "program": "dft", "energy_above_hull_meV_per_atom": 0, "magnetic_order": "ferromagnetic", "kind_of_order_is_decided_in_this_method": false}, "notes_on_the_results": {"notes": ["The plasma frequency is 1.32 eV along b, 1.23 along a and 0.43 normal to the ab plane, with a root mean square of 1.07.", "The resistivity times λ is 29.2 × 10⁻¹⁶ Ω m² along b, 35.2 at 3° from a and 209 at 3° from the normal to the ab plane, with a harmonic mean of 44.5.", "The mean plasma frequency is 0.83 eV for the majority spin and 0.67 eV for the minority spin, which add in squares. In these sums the two spins have 0.90 and 0.04 states per eV and atom, with root-mean-square velocities of 0.69 and 2.64 × 10⁵ m/s. With one relaxation time, the current's spin polarisation is 21%, in favour of the majority spin.", "The remaining notes are on the crystal's structure and ground state.", "The magnetic order is undecided, since the lowest states are too close to rank with confidence."]}, "run_times": {"this_property": ["r²SCAN single point with band energies, 6 runs (10 atoms, 648 k-points, spin-polarised): from 21 s (bands at 504 k-points) to 47 s (bands at 320 k-points) on 16 vCPUs, summing to 3.5 min.", "BoltzTraP2, band interpolation and Boltzmann transport, 3 runs (10 atoms): from 3 s (8 bands, 137 irreducible k-points) to 7 s (9 bands, 1,009 irreducible k-points) on 4 vCPUs (AMD EPYC), summing to 13 s.", "Together these used 56 vCPU-minutes."]}}